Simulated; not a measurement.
{"formula": "MgCuAs", "space_group": "P4/nmm", "property": "refractive index and optical absorption", "method": {"name": "r²SCAN by independent particles, moved to HSE06's gap, without excitons, local fields, phonons or spin–orbit coupling", "program": "dft"}, "notes": ["The remaining notes are on the crystal's structure and ground state.", "A real form can lie above another if it is made at high pressure or temperature. DFT can also misrank two forms, as r²SCAN puts rutile above anatase, and hcp Co above bcc."], "caution": "Some of these results are doubtful; see the notes after them.", "structure": {"origin_choice": 2, "cell": {"a": 3.961, "c": 6.265}, "sites": [["Mg", "2c", 0.25, 0.25, 0.321], ["Cu", "2a", 0.75, 0.25, 0], ["As", "2c", 0.25, 0.25, 0.7466]], "relaxed_in": "r²SCAN", "starting_structure": "a calculated one from the Materials Project"}, "values": {"refractive_index_at_589_nm": null, "onset_of_direct_absorption_at_1_per_μm_eV": null}, "ground_state": {"method": "r²SCAN", "program": "dft", "energy_above_hull_meV_per_atom": 22, "magnetic_order": "none"}, "notes_on_the_results": {"notes": ["The unshifted direct gap is under 0.15 eV. The dipoles grow as one over that gap, and a shift doesn't shrink them, so the absorption near the edge can be far too high. So none of the figures in these notes is given as a value.", "Optical spectrum by independent particles, in the DFT code with r²SCAN, without excitons, local fields, phonons or spin–orbit coupling. Every transition is moved up by 0.29 eV, which makes the least direct gap 0.41 eV, as in HSE06. The band gap in HSE06 is 0.23 eV, and without phonons nothing is absorbed between the two.", "The transition across r²SCAN's least direct gap, at Γ, is allowed: its Kane energy 2|p|²/m is 6.1 eV, as a mean over polarisations (9.1 across c and 0.00 along c). That is summed over the 2 transitions within about 0.03 eV of the lowest.", "Averaged over polarisations, absorption reaches 1 per μm (10⁴ cm⁻¹) at 0.43 eV, which is 0.20 eV above the band gap of 0.23 eV, and 10 per μm at 1.75 eV. At 589 nm (2.10 eV) it is 17 per μm.", "Some polarisation reaches 1 per μm at 0.42 eV, and at 1.26 eV all of them do, a spread of 0.84 eV. By axis, it is first reached at 0.42 eV across c and 1.26 eV along c.", "Up to 7 eV, the mean ε₂ has a peak of 22 at 4.2 eV.", "With the ions held, the mean permittivity is 15.56 in the static limit, for a long-wave index of 3.94 and a birefringence of 0.256. At 589 nm the mean refractive index is 4.14 (3.72 across c and 4.92 along c), with a birefringence of 1.194. That photon's energy lies above the direct gap, so the index there is the real part of a complex one, and can change fast with the wavelength. The mean index rises by 0.7426 from 656 to 486 nm, for an Abbe number of 4.2, which doesn't count, since the crystal absorbs at or near those wavelengths.", "Sunlight (AM1.5G) offers 69.0 mA/cm² above the band gap of 0.23 eV, of which a film 500 nm thick on a mirror, with no reflection at its front, absorbs 64.2. With only the radiative loss of a perfect absorber with that gap, the film's efficiency would be 2.1%.", "The shift exceeds the gap that it corrects, so the strength of the absorption near the edge is uncertain.", "The remaining notes are on the crystal's structure and ground state.", "Another structure of this formula, in space group Pnma, lies 7 meV per atom below the crystal.", "In r²SCAN, a gap as narrow as this crystal's is often half the real one, or less."], "on_the_method": {"known_error": "Our tests don't cover a spectrum that fails its checks."}}, "run_times": {"this_property": ["HSE06 single point with band energies, 2 runs (6 atoms, 245 k-points, bands at 5 k-points): 77 to 88 s each on 16 vCPUs (AMD EPYC).", "r²SCAN single point with independent-particle optics, 2 runs (6 atoms, 384 k-points): 12 s (1 k-point for the optics, 8 empty bands) and 6.9 min (21 empty bands) on 4 vCPUs (AMD EPYC).", "Together these used 72 vCPU-minutes."]}}